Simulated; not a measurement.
{"formula": "SnO2", "space_group": "P4_2/mnm", "property": "a first look at the mean thermal expansion and, from orthorhombic up, each axis's", "method": {"name": "quasi-harmonic phonons in a learned potential, starting from the crystal as relaxed in r²SCAN", "program": "the learned potential PET-OMAD", "settings": {"potential": "PET-OMAD"}, "run_in": "PET-OMAD", "by_quantity": ["bulk modulus: PET-OMAD, Reuss's bound at 300 K, on a structure that the potential relaxed and DFT didn't", "Grüneisen parameter: PET-OMAD, quasi-harmonic to first order, on a structure that the potential relaxed and DFT didn't, at 300 K", "heat capacity: PET-OMAD, quasi-harmonic to first order, at constant pressure, on a structure that the potential relaxed and DFT didn't, at 300 K", "linear thermal expansion: PET-OMAD, quasi-harmonic to first order, on a structure that the potential relaxed and DFT didn't, at 300 K; a mean over directions", "mean linear thermal expansion: PET-OMAD, quasi-harmonic to first order, on a structure that the potential relaxed and DFT didn't; a mean over directions"], "in_general": "The potential, not DFT, relaxes the crystal, whose phonons are calculated with it pulled and pushed. Grüneisen's relation gives the expansion, at the volume of 0 K. A potential's phonons can change erratically with strain. Which axis expands most is often wrong. The potential gives the forces and stresses. Our own scripts relax the crystal and take its compliance and force constants by finite differences, phonopy interpolates those, and the scripts sum over the modes.", "caveats": ["In our test PET-OMAD ranked the axes rightly for only 11 of 22 crystals. It leaves out electrons, spins, defects, melting and other changes of phase, and any anharmonicity beyond the modes' shift with strain.", "This first-order formula was chosen here over the full quasi-harmonic one because it matched measured expansions better, and this crystal may have been among those compared."]}, "caution": "Some of these results are doubtful; see the notes after them.", "structure": {"cell": {"a": 4.76, "c": 3.201}, "sites": [["Sn", "2a", 0, 0, 0], ["O", "4f", 0.3059, 0.3059, 0]], "relaxed_in": "r²SCAN", "starting_structure": "a measured one from the Crystallography Open Database"}, "values": {"mean_linear_thermal_expansion_at_300_K_by_a_learned_potential_in_10⁻⁶/K": 4.3, "mean_linear_thermal_expansion_from_300_to_1000_K_by_a_learned_potential_in_10⁻⁶/K": 5.8, "mean_Grüneisen_parameter_at_300_K_by_a_learned_potential": 0.88, "thermal_pressure_coefficient_at_300_K_by_a_learned_potential_in_MPa/K": 2.25, "Reuss_bulk_modulus_at_300_K_by_a_learned_potential_in_GPa": "171.2 (and 179.1 at 0 K without vibrations)", "heat_capacity_at_constant_pressure_at_300_K_by_a_learned_potential_in_J/(K·mol_of_atoms)": 19.1, "thermal_expansion_along_a_at_300_K_by_a_learned_potential_in_10⁻⁶/K": 5.4, "thermal_expansion_along_b_at_300_K_by_a_learned_potential_in_10⁻⁶/K": 5.4, "thermal_expansion_along_c_at_300_K_by_a_learned_potential_in_10⁻⁶/K": 2.2}, "notes_on_the_results": {"notes": ["Thermal expansion, quasi-harmonic to first order, in the learned potential PET-OMAD, which learned PBEsol. The potential itself relaxed the crystal, to 12.18 Å³ per atom, and every value here is for that structure, which DFT didn't relax. The phonons are on a dense mesh, with the crystal pulled and pushed a little. The axes are those of its cell in P4_2/mnm, with a = 4.77 and c = 3.21 Å. The values along them are very unsure: the length of our pulls alone can part two equivalent directions by 10 × 10⁻⁶/K, as it did when hcp Zr was treated as orthorhombic. In our test PET-OMAD ranked the axes rightly for only 11 of 22 crystals. It leaves out electrons, spins, defects, melting and other changes of phase, and any anharmonicity beyond the modes' shift with strain.", "At 300 K the mean linear coefficient is 4.3 × 10⁻⁶/K: 5.4 across c and 2.2 along c. The mean coefficient is 1.0 at 100 K, 2.9 at 200 K, 5.2 at 400 K, 5.6 at 500 K, 6.1 at 700 K, 6.4 at 1000 K and 6.5 at 1300 K, and averages 5.8 from 300 to 1000 K. The modes and the stiffness are kept as at 0 K, so a real crystal's coefficient usually rises further when hot.", "At 300 K the coefficient is the mean Grüneisen parameter, 0.88, times the heat capacity, 2.57 J/(K cm³), over three times the bulk modulus, 172.9 GPa by Reuss's bound, all at the volume that zero-point motion gives at 0 K. The first two multiply to the thermal pressure coefficient, by which the pressure rises at fixed volume: 2.25 MPa/K.", "The lowest third of the modes, at 153 cm⁻¹ on average and with 66% of their kinetic energy on Sn, have a Grüneisen parameter of 0.37, and add 0.8 × 10⁻⁶/K to the mean coefficient. For the middle third (334 cm⁻¹, 70% on O) those are 0.95 and 1.7, and for the highest (598 cm⁻¹, 96% on O) 1.67 and 1.9.", "If the cell were held, the thermal pressure would grow by 2.25 across c and 2.26 along c, in MPa/K. The compliances that turn that into strain, at the volume of 0 K, are S₁₁ + S₁₂ = 3.68, S₁₃ = −1.27 and S₃₃ = 3.51 per TPa.", "Zero-point motion changes the static crystal's volume by +0.67%, and warming to 300 K by a further +0.18%. That takes the bulk modulus from the static crystal's 179.1 GPa to 171.2. The heat capacity at 300 K is 19.0 J/(K·mol of atoms) at constant volume, and 19.1 at constant pressure."], "on_the_method": {"caveats": ["The phonons are on a dense mesh, with the crystal pulled and pushed a little. The axes are those of its cell in P4_2/mnm, with a = 4.77 and c = 3.21 Å. The values along them are very unsure: the length of our pulls alone can part two equivalent directions by 10 × 10⁻⁶/K, as it did when hcp Zr was treated as orthorhombic."]}}, "run_times": {"this_calculation": ["The learned potential PET-OMAD, relaxation (6 atoms): 10 s on 4 vCPUs (AMD EPYC).", "The learned potential PET-OMAD, relaxation, and quasi-harmonic phonons in supercells (6-atom unit cell): 68 s on 4 vCPUs (AMD EPYC).", "Together these used 5.2 vCPU-minutes."]}}